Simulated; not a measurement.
{"formula": "ZnMoO4", "space_group": "P-1", "property": "relaxed structure and ground state", "method": {"name": "B3LYP", "program": "dft", "in_general": "The crystal is relaxed with density functional theory in a plane-wave PAW code, using B3LYP, a hybrid functional that was fitted to molecules, with a fifth of exact exchange, with spin. DFT starts from a learned potential's guess (PET-MAD or PET-OMat) where that lies near the starting structure, and from the starting structure too where the guess goes far. A few collinear magnetic orders are tried wherever a moment survives, and the relaxation keeps the starting symmetry unless such an order lowers it. All this is at 0 K, for perfectly ordered crystals, without zero-point energy, spin–orbit coupling, a Hubbard U or long-range dispersion forces. Here r²SCAN relaxes each crystal first and searches its magnetic orders. B3LYP then relaxes it again on a coarser k-mesh, and its energy is corrected to the usual mesh by the change that r²SCAN shows between the two. In HSE06, where we tested it, that leaves an error of about 2 meV per atom in an insulator, and up to 20 in a metal. Where both functionals give a crystal no moments and a gap of over 0.15 eV, and r²SCAN shows that the coarser mesh displaces its structure, that is corrected in the same way."}, "values": {"volume_Å3_per_atom": 15.28, "density_g_per_cm3": 4.08, "formation_energy_eV_per_atom": -2.026, "band_gap_eV": 5.55, "least_direct_gap_eV": 5.58, "magnetic_order": "none"}, "structure": {"cell": {"a": 7.058, "b": 8.512, "c": 10.043, "alpha": 99.52, "beta": 106.03, "gamma": 102.28}, "sites": [["Zn", "2i", 0.0322, 0.1235, 0.2833], ["Zn", "2i", 0.2491, 0.6901, 0.9102], ["Zn", "2i", 0.4637, 0.2752, 0.529], ["Mo", "2i", 0.016, 0.277, 0.6276], ["Mo", "2i", 0.3001, 0.4068, 0.1563], ["Mo", "2i", 0.4997, 0.0244, 0.2428], ["O", "2i", 0.0227, 0.1137, 0.7158], ["O", "2i", 0.0566, 0.2732, 0.1477], ["O", "2i", 0.1386, 0.2528, 0.4916], ["O", "2i", 0.1357, 0.4671, 0.7503], ["O", "2i", 0.2396, 0.7334, 0.4572], ["O", "2i", 0.248, 0.5535, 0.0607], ["O", "2i", 0.2654, 0.8583, 0.7704], ["O", "2i", 0.3415, 0.9054, 0.0772], ["O", "2i", 0.3609, 0.1499, 0.3219], ["O", "2i", 0.4474, 0.2973, 0.0844], ["O", "2i", 0.4417, 0.5087, 0.3362], ["O", "2i", 0.4387, 0.1096, 0.6499]], "relaxed_in": "B3LYP", "starting_structure": "a measured one from the Crystallography Open Database", "before_relaxation": {"space_group": "P-1", "cell": {"a": 6.965, "b": 8.373, "c": 9.625, "alpha": 96.3, "beta": 106.72, "gamma": 103.28}, "sites": [["Zn", "2i", 0.0323, 0.113, 0.2862], ["Zn", "2i", 0.2508, 0.6946, 0.9094], ["Zn", "2i", 0.4647, 0.3057, 0.5114], ["Mo", "2i", 0.0208, 0.2957, 0.6251], ["Mo", "2i", 0.3001, 0.3964, 0.1591], ["Mo", "2i", 0.4952, 0.0115, 0.2441], ["O", "2i", 0.0212, 0.1272, 0.7172], ["O", "2i", 0.0493, 0.2668, 0.1416], ["O", "2i", 0.1441, 0.2685, 0.4857], ["O", "2i", 0.1484, 0.4838, 0.7513], ["O", "2i", 0.2336, 0.6991, 0.4607], ["O", "2i", 0.2532, 0.5624, 0.0738], ["O", "2i", 0.2637, 0.867, 0.7635], ["O", "2i", 0.3414, 0.906, 0.0712], ["O", "2i", 0.3506, 0.1395, 0.317], ["O", "2i", 0.4404, 0.29, 0.0732], ["O", "2i", 0.442, 0.479, 0.3491], ["O", "2i", 0.4504, 0.13, 0.6447]]}}, "measured": ["Measured at an unlisted temperature: a = 6.965 Å, b = 8.373 Å, c = 9.625 Å, α = 96.30°, β = 106.72° and γ = 103.28° (Abrahams, Journal of Chemical Physics 46, 2052, 1967; COD 1528282). The relaxed volume is 7.1% larger. In the measured cell, the relaxed fractional coordinates put every atom within 0.33 Å of its measured place."], "notes_on_the_results": {"notes": ["Relaxed ZnMoO₄: space group P-1, 36 atoms in the primitive cell, 15.28 Å³ per atom, 4.08 g/cm³", "Neighbours: Zn1 and Zn3 have 5 O at 1.95 to 2.20 Å. Zn2 has 6 O at 2.05 to 2.18 Å [ZnO₆ octahedron, angles 77 to 104°]. Mo1, Mo2 and Mo3 have 4 O at 1.72 to 1.82 Å [MoO₄ tetrahedron, angles 107 to 114°]. O1, O4, O5, O6, O8, O10, O11 and O12 have 1 Mo at 1.72 to 1.77 Å and 1 Zn at 1.95 to 2.11 Å (Mo–O–Zn 142 to 173°). O2, O3, O7 and O9 have 1 Mo at 1.80 to 1.82 Å and 2 Zn at 2.02 to 2.20 Å. The shortest Zn–Zn distance is 3.19 Å, Zn–Mo 3.38 Å and Mo–Mo 3.94 Å.", "Formation energy: −2.026 eV per atom, from hcp Zn (space group P6_3/mmc), bcc Mo (space group Im-3m) and O₂ molecules.", "Magnetism: no moments.", "r²SCAN had relaxed the crystal to 14.37 Å³ per atom.", "Band gap (B3LYP): 5.55 eV, indirect, from a point near k = (−0.33, 0.47, 0.25) to the zone-boundary point k = (0, 0.5, 0). The least direct gap is 5.58 eV, at a point near k = (−0.12, 0.5, 0.02). On this structure r²SCAN's gap is 4.08 eV, and its least direct gap is 4.11 eV. Here k is in the reciprocal axes of the conventional cell."]}, "run_times": {"this_calculation": ["The learned potential PET-MAD, first guess at the structure, which DFT may not use (36 atoms): 12 s on 4 vCPUs (AMD EPYC).", "r²SCAN single point, 3 runs (36 atoms): from 21 s (90 k-points) to 59 s (24 k-points, spin-polarised) on 16 vCPUs, summing to 2.0 min.", "r²SCAN single point (36 atoms, 8 k-points): 17 s on 4 vCPUs (Intel Xeon).", "r²SCAN relaxation (36 atoms, 24 k-points, 5 steps): 11 s on 16 vCPUs (AMD EPYC).", "B3LYP relaxation (36 atoms, 8 k-points, 8 steps): 2.4 min on 16 vCPUs (AMD EPYC).", "r²SCAN single point with band energies, 3 runs (36 atoms, 24 k-points): from 28 s (bands at 30 k-points) to 33 s (bands at 75 k-points) on 16 vCPUs, summing to 93 s.", "B3LYP single point with band energies (36 atoms, 12 k-points, bands at 4 k-points): 46 s on 16 vCPUs (AMD EPYC).", "Together these used 1.9 vCPU-hours."]}}